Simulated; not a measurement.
{"formula": "TaS2", "space_group": "R3m", "property": "orbital make-up of the electronic states", "method": {"name": "r²SCAN+rVV10, with Löwdin's projections of the states", "program": "our DFT code", "known_error": "In our tests on 61 crystals, our DFT code and VASP agreed within 0.05 eV on a centre and 1 point on a share nine times in ten, but another choice of orbitals often changes a share by 10 to 60% of itself, and typically moves a centre by 0.1 eV, or by 0.3 for an early metal's d and 0.7 for a metal's p."}, "notes": ["Our DFT code projects the states on free atoms' orbitals, made orthogonal by Löwdin's method, and our own script averages over energy, so counts and shares are approximate.", "A shell's centre is the mean energy of the middle 80% of its filled states, over all its element's atoms, and its marks are the means around their 10% and 90% points. Its count includes its share of the bonds, so a formally empty shell has one too.", "Energies are from the valence-band top, and states are counted down to −17 eV. A shell may have gaps between its marks, so its centre is a mean and needn't be a level. Weight in a distant band can pull a mark far out, and the centre too.", "The shares of the highest filled and the lowest empty state are means over any states that are degenerate with them. Those within 0.3 eV can differ, since a flatter band nearby can outweigh that state.", "The rest of the states lies in shells that aren't named, such as most elements' outer s, or in no orbital, as between the atoms. Most metals' empty p shells aren't projected on, so their neighbours' counts and shares take in part of that weight.", "These states are calculated without spin–orbit coupling, which would split Ta 5d, and could mix or swap the make-up of the band edges.", "The remaining notes are on the crystal's structure and ground state.", "The magnetic orders were compared without spin–orbit coupling, which is strong on Ta, and can change which is lowest.", "r²SCAN+rVV10 can choose the wrong magnetic order, or give one to a crystal that really has none."], "caution": "The crystal's structure or ground state is in some doubt; see the notes after the results.", "values": {"filled_shells": {"Ta 5d": {"electrons_per_atom": 3.8, "centre_eV": null, "lower_mark_eV": null, "upper_mark_eV": -0.4}, "S 3p": {"electrons_per_atom": 4.4, "centre_eV": -3.21, "lower_mark_eV": -5.4, "upper_mark_eV": -1.3}}, "shares_within_0.3_eV_of_the_valence_band_top_percent": {"Ta 5d": 72, "S 3p": 22, "the rest": 6}, "shares_within_0.3_eV_of_the_conduction_band_bottom_percent": {"Ta 5d": 76, "S 3p": 18, "the rest": 6}, "shares_of_the_highest_filled_state_percent": {"Ta 5d": 73, "S 3p": 22, "the rest": 5}, "shares_of_the_lowest_empty_state_percent": {"Ta 5d": 78, "S 3p": 16, "the rest": 6}}, "structure": {"cell": {"a": 3.323, "c": 18.478}, "sites": [["Ta", "3a", 0, 0, 0], ["S", "3a", 0, 0, 0.2491], ["S", "3a", 0, 0, 0.4178]], "relaxed_in": "r²SCAN+rVV10", "starting_structure": "a calculated one from the Materials Project"}, "ground_state": {"method": "r²SCAN+rVV10", "program": "our DFT code", "energy_above_hull_meV_per_atom": 0, "magnetic_order": "antiferromagnetic"}, "notes_on_the_results": {"notes": ["Part of Ta 5d lies far down, among the s bands, which pull its lower mark down to −9.8 eV, and can pull its centre too, which comes out at −3.43 eV, so neither is given as a value.", "The remaining notes are on the crystal's structure and ground state.", "In its magnetic order, a distortion shifts atoms by up to 0.01 Å, which is averaged out in the structure that is given.", "Calculated moments can open a gap as narrow as this crystal's in one that is really a metal, as r²SCAN's do in TaSe₂, though a real gap may also be wider."]}, "run_times": {"this_property": ["Our DFT code, r²SCAN+rVV10 single point with density of states (12 atoms, 9×9×9 k-mesh, 17×17×17 k-mesh for the density of states, spin-polarised): 4.2 min on 16 vCPUs (AMD EPYC)."]}}